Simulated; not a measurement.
{"property": "capture of carriers at a defect's level", "host": "anatase TiO₂", "formula": "TiO2", "space_group": "I4_1/amd", "defect": "vanadium (V, which isn't a vacancy) on a site of Ti", "symbol": "V_Ti", "level": "(+2/+1)", "series": ["Capture at the levels of V_Ti in anatase TiO₂", "Capture at the (+2/+1) level of V_Ti in anatase TiO₂, alone and with a neighbouring defect", "Capture at the (+2/+1) level of defects on a site of Ti in anatase TiO₂", "Capture at the (+2/+1) level of V on a cation's site, in several hosts"], "method": "Every value is calculated by DFT, and not measured, in our plane-wave PAW DFT code. Each is under its method's name: the screened hybrid HSE06; DD-r²SCAN, which is r²SCAN with a share of 1/ε∞ = 0.166 of unscreened exact exchange; the middle-range hybrid HISS; or plain r²SCAN, whose gap is too narrow. The cell has 162 sites, on r²SCAN's lattice, with one mean-value k-point and smooth cutoffs centred on 510 eV (HSE06 and HISS) and 540 eV (DD-r²SCAN and r²SCAN). Each charge's start came from a search of many sites, shapes and spins in r²SCAN and HSE06. HSE06 relaxed those starts. To find two states that a downhill path joins, one charge's structure is then given the other charge and relaxed. Each method relaxed both states at those spins, and followed each along the line through the minima, with closed shells kept unpolarised. Lower electronic states were searched for at both minima's structures, and not at the other points. The points take a looser SCF tolerance than the default, which moved a test's energy by under 0.2 meV. Where the carrier leaves its orbital on the defect, the difference of the two curves is extended as a straight line. Levels have Kumagai and Oba's correction (Phys. Rev. B 89, 195205), and count from that method's own band edges. The ions beyond the cell are added, as a second vibration that a point charge displaces, to the relaxation energies, Huang–Rhys factors, light, barriers and cross-sections. Cross-sections follow Alkauskas, Yan and Van de Walle (Phys. Rev. B 90, 075202), on each method's anharmonic curves. All take HSE06's electron–phonon coupling with the bands within 26 meV of the edge, uncorrected for the cell's charge, and a point charge's Sommerfeld factor at HSE06's harmonic mean mass. That analysis is by our own code. There is no spin–orbit coupling, dispersion term, vibrational entropy or narrowing of the gap by vibrations.", "lab_check": {"result": "This kind missed most of the marks that were set before it was compared with measurements. Only its levels passed. The figures are HSE06's, mostly for Si, Ge and GaN, and no gate oxide or silicon nitride was checked.", "levels": "Passed in HSE06 and DD-r²SCAN, and missed in the other two. 55 of 57 were found, and missed by 0.13 eV on average (10% of the gap), and by up to 0.67. DD-r²SCAN's missed by 0.13, HISS's by 0.18 and r²SCAN's by 0.28. Differences within a host missed by 0.14 eV, which is 90% of their mean size, though those over 0.2 eV had the right sign in 93% of pairs. The only three in oxides (Ga₂O₃ and ZnO) were all about 0.4 eV too shallow (34 to 71% of their depth). HSE06's gaps of GaN and AlN are 8% too narrow, and the other hybrids' 5 to 16% too wide. Oxides' gaps may be further off.", "relaxation_energies": "Missed. 20 were too large by 0.17 eV on average (53% of the measured mean), as an offset and not a factor, and the other hybrids' were larger still. In GaN about 0.07 eV of that comes from how the measured ones are defined. Changes within a host were good to 28%, and those over 0.1 eV had the right sign in 96% of pairs. Ten phonon energies were 37% too low, largely as they leave out the ions beyond the cell.", "light": "Missed. All 16 energies were too low, by 0.45 eV on average (17%; DD-r²SCAN's missed by 12% and HISS's by 11%) and by up to 1.3 in ZnO, though changes over 0.2 eV within a host all had the right sign. Ten widths in GaN were within 11% on average, but their order was unreliable.", "cross_sections": "Missed badly. 30 of 44 got a value. The 16 that release under three times their relaxation energy were off by a median factor of 10, and by up to 10⁵. The other 14 were off by a median factor of about 6,000, and by up to 10¹⁰ or more, nearly all too low, as were all 7 at attractive centres.", "barriers": "Missed. The cross-sections' own had a value for only 11, which missed by 0.02 eV on average, or as much as their size. Of the 16 classical barriers on the curves, 8 were under 0.1 eV, and the rest were 0.12 to 2.3 eV. So a high barrier or a small cross-section here doesn't show that the real capture is slow."}, "known_error": "A random sample, of 69 levels of 25 defects, was repeated in HSE06 in a cell about twice as large, at one k-point. In gaps over 2 eV the levels moved by 0.3% of the gap on average, the relaxation energies by 1.5% of their mean and the barriers by 5% of theirs. In narrower gaps those were 1.3%, 7% and 27%, the last mostly in a few cases. Cross-sections typically moved under twofold, but at worst by over 10⁵ (in Ge). By the later, fuller set of those repeats, about one in nine distances between the minima, and one in seven Huang–Rhys factors, moved by 10% or more. Searching 26 crossings in all coordinates changed their barriers by about 20% of their mean, and lowered 5 by over 0.1 eV. In a small cell, VASP's HSE06 repeated 172 sums of the two relaxation energies to 0.3% of their mean in the wider gaps, and to 0.5% in the narrower. In one more it ended in another electronic state, and was 55% higher. A barrier that rests on an extended curve is rough. Searching 47 defects again, with three times the random moves, found a state that was over 0.1 eV lower at 5 of their 154 stable charges (3%), all in oxides.", "definitions": "Q is the mass-weighted distance along the straight line from the higher charge's minimum (x = 0) to the lower's (x = 1). A charge's relaxation energy is its energy at the other's structure above its own minimum. Its phonon energy is from the cell's curvature along Q about that minimum, and its Huang–Rhys factor counts the phonons in its relaxation. A barrier on the curves is the least classical energy at which the two states meet, with the carrier at its band's edge. Tunnelling or a crossing off the line can make a real activation energy far lower, and a repulsive centre's field adds to it. Marcus's is (released − λ)²/4λ, for the mean relaxation energy λ, where the two are within twofold. A capture is inverted if it releases more than the final charge's relaxation energy. Light's energies are vertical ones, between the level and that band's edge. They're given where they lie in the gap and both charges keep the carrier on the defect, and don't show that it glows. A width is at half height, for a Gaussian. It takes one vibration along the line for all those in the cell, and so is narrower than they would give wherever soft and stiff ones both take part. A cross-section is for direct capture by many phonons alone, into one final structure, and is the coefficient over √(3kT/m), with the density-of-states mass. It leaves out capture through excited or hydrogen-like states, other vibrations, Auger capture and light, so a real one can be far larger. The carrier is taken to be in its band, though many oxides trap holes by themselves. A host's atom between the sites, with an empty site beside it, has sometimes just swung aside by about 1 Å, with its bonds whole. A small v is a vacancy.", "notes_with_values_in_HSE06_unless_they_name_another_method": ["In this host HSE06 traps a hole with no defect, about 0.51 eV from its band's edge. So a defect binds one only by as much as its level is deeper than that.", "Some of these results are doubtful; see the notes after them."], "band_gap_eV": {"HSE06": 3.68, "DD-r²SCAN": 3.97, "HISS": 4.47, "r²SCAN": 2.52}, "level_above_valence_band_eV": {"HSE06": 0.69, "DD-r²SCAN": 0.89, "HISS": 1.25, "r²SCAN": 0.0}, "distance_between_the_minima_u½Å": {"HSE06": 2.44, "DD-r²SCAN": 2.45, "HISS": 2.61, "r²SCAN": 2.05}, "longest_move_of_an_atom_Å": {"HSE06": 0.2, "DD-r²SCAN": 0.2, "HISS": 0.21, "r²SCAN": 0.15}, "part_of_each_relaxation_energy_from_ions_beyond_the_cell_eV": 0.24, "states": [{"charge": 2, "net_spin_μB": 1, "structure_in_HSE06": "One V lies on a 6-fold site of Ti, with 6 O at 1.68 to 2.10 Å.", "relaxation_is_a_rough_one_from_an_extended_curve_in": "HSE06, DD-r²SCAN and r²SCAN", "relaxation_energy_eV": {"HSE06": 1.17, "DD-r²SCAN": 1.22, "HISS": 1.51, "r²SCAN": 0.71}, "phonon_energy_meV": {"HSE06": 38, "DD-r²SCAN": 38, "HISS": 39, "r²SCAN": 34}, "Huang_Rhys_factor": {"HSE06": 27.0, "DD-r²SCAN": 28.0, "HISS": 35.0, "r²SCAN": 16.0}}, {"charge": 1, "net_spin_μB": 0, "structure_in_HSE06": "One V lies on a 6-fold site of Ti, with 6 O at 1.72 to 2.03 Å.", "relaxation_energy_eV": {"HSE06": 1.45, "DD-r²SCAN": 1.46, "HISS": 1.64, "r²SCAN": 1.11}, "phonon_energy_meV": {"HSE06": 45, "DD-r²SCAN": 45, "HISS": 45, "r²SCAN": 44}, "Huang_Rhys_factor": {"HSE06": 29.0, "DD-r²SCAN": 29.0, "HISS": 33.0, "r²SCAN": 22.0}}], "electron_capture": {"reaction": "V_Ti(+2) + e⁻ → V_Ti(+1)", "centre": "attractive", "energy_released_eV": {"HSE06": 2.99, "DD-r²SCAN": 3.08, "HISS": 3.21, "r²SCAN": 2.53}, "Marcus's_barrier_eV": {"HSE06": 0.53, "DD-r²SCAN": 0.57, "HISS": 0.43, "r²SCAN": 0.72}, "emitted_light_eV": {"HSE06": 1.54, "DD-r²SCAN": 1.63, "HISS": 1.58, "r²SCAN": 1.42}, "its_width_at_0_K_eV": {"HSE06": 0.63, "DD-r²SCAN": 0.63, "HISS": 0.65, "r²SCAN": 0.6}, "doubts_on_the_cross_section": "An attractive centre often captures much faster through its hydrogen-like states.", "direct_multiphonon_cross_section_at_300_K_cm²": {"HSE06": 4.4e-19, "DD-r²SCAN": 1.7e-19, "HISS": 5.1e-19, "r²SCAN": 1.1e-18}, "its_range_among_the_hybrids_in_decades": 0.5, "in_HSE06": {"coupling_eV_per_u½Å": 0.037, "coupling_taken_at": "V_Ti(+2)", "Sommerfeld_factor_at_300_K": 5.4, "coefficient_at_300_K_cm³_per_s": 5.6e-12, "cross_section_cm²": {"150 K": 1.2e-19, "450 K": 2e-18}, "its_activation_energy_near_300_K_eV": 0.08}}, "hole_capture": {"reaction": "V_Ti(+1) + h⁺ → V_Ti(+2)", "centre": "repulsive", "energy_released_eV": {"HSE06": 0.69, "DD-r²SCAN": 0.89, "HISS": 1.25, "r²SCAN": 0.0}, "barrier_rests_on_an_extended_curve_in": "HSE06, DD-r²SCAN and r²SCAN", "barrier_on_the_curves_eV": {"HSE06": 0.07, "DD-r²SCAN": 0.03, "HISS": 0.01}, "Marcus's_barrier_eV": {"HSE06": 0.07, "DD-r²SCAN": 0.04, "HISS": 0.02, "r²SCAN": 0.23}, "absorbed_light_that_frees_the_carrier_eV": {"HSE06": 2.14, "DD-r²SCAN": 2.34, "HISS": 2.89, "r²SCAN": 1.11}, "direct_multiphonon_cross_section_at_300_K_cm²": {"HSE06": 2.9e-16, "DD-r²SCAN": 9.9e-16, "HISS": 1.6e-15, "r²SCAN": 8e-19}, "its_range_among_the_hybrids_in_decades": 0.7, "in_HSE06": {"coupling_eV_per_u½Å": 0.032, "coupling_taken_at": "V_Ti(+2)", "Sommerfeld_factor_at_300_K": 0.14, "coefficient_at_300_K_cm³_per_s": 2.8e-09, "cross_section_cm²": {"150 K": 1.3e-16, "450 K": 4.4e-16}, "its_activation_energy_near_300_K_eV": 0.03}}, "agreement_between_methods": {"the_level_lies": {"in the gap's lower half": "HSE06, DD-r²SCAN and HISS", "outside the gap": "r²SCAN"}, "the_lower_barrier_on_the_curves_is": {"the hole's": "HSE06, DD-r²SCAN, HISS and r²SCAN"}, "the_electron's_capture_is": {"inverted": "HSE06, DD-r²SCAN, HISS and r²SCAN"}, "the_hole's_capture_is": {"not inverted": "HSE06, DD-r²SCAN, HISS and r²SCAN"}, "range_of_λ_among_the_hybrids_as_percent_of_its_mean": 18}, "atoms_in_HSE06": {"orbital_that_takes_the_carrier": "By Löwdin's projections at x = 0.5 and one k-point, which can make like atoms differ, it has 66% on O6 (mostly p), and 2% on the half of the atoms that is furthest from the defect.", "bonds_and_near_distances_that_change_most_Å_from_+2_to_+1": ["Ti1–O6 2.233 → 1.952", "O6–Ti3 2.072 → 1.904", "Ti3–O10 1.837 → 1.986", "O9–Ti1 1.878 → 2.004", "O4–V1 1.916 → 2.030", "Ti2–O4 1.983 → 1.906"], "columns": "atom | place at x = 0, in Å from the defect's middle | move to x = 1, in Å | moments at x = 0 and 1, in μB | Bader charges likewise", "nearest_atoms": ["V1 | 0.00 0.00 0.00 | -0.09 -0.07 0.01 | -0.01 0.00 | 2.46 2.46", "O1 | 1.65 0.05 0.28 | -0.05 0.01 0.03 | -0.01 0.00 | -1.05 -1.08", "O2 | -0.25 -1.73 -0.33 | 0.03 -0.02 0.04 | 0.04 0.00 | -1.12 -1.08", "O3 | -0.21 0.07 1.84 | 0.03 0.01 0.06 | 0.01 0.00 | -1.16 -1.17", "O4 | -0.25 1.86 -0.37 | 0.03 0.06 -0.03 | 0.04 0.00 | -1.18 -1.19", "O5 | -0.17 0.04 -1.92 | -0.06 -0.01 0.04 | 0.00 0.00 | -1.17 -1.17", "O6 | -2.08 0.06 0.25 | 0.00 0.01 0.17 | 0.83 0.00 | -0.75 -1.19", "Ti1 | -2.15 0.07 2.48 | 0.03 0.01 -0.11 | 0.01 0.00 | 2.44 2.45", "Ti2 | -0.21 3.80 0.03 | 0.00 -0.03 -0.01 | 0.00 0.00 | 2.46 2.45", "Ti3 | -4.13 0.06 -0.05 | 0.20 0.00 0.05 | -0.01 0.00 | 2.44 2.45", "O7 | -3.94 -1.82 -0.40 | -0.05 -0.02 -0.01 | 0.04 0.00 | -1.22 -1.22", "O8 | -3.94 1.93 -0.41 | -0.05 0.02 -0.01 | 0.03 0.00 | -1.22 -1.22", "O9 | -2.12 0.06 4.36 | 0.02 0.00 0.02 | 0.00 0.00 | -1.21 -1.23", "O10 | -5.91 0.06 0.42 | 0.03 0.00 0.01 | 0.00 0.00 | -1.21 -1.22"]}, "curves_in_HSE06": {"columns": "x | Q in u½Å | the cell's energy in eV above its own minimum, of V_Ti(+2) | of V_Ti(+1). Brackets mark a point that the curve leaves out, as one charge's electrons are changing their state there or before it, and a dash one that wasn't obtained.", "points": ["-1.53 | -3.74 | 2.616 | 6.641", "-1.14 | -2.78 | 1.411 | 4.884", "-0.75 | -1.84 | 0.606 | 3.395", "-0.37 | -0.91 | 0.145 | 2.162", "0.00 | 0.00 | 0.000 | 1.209", "0.25 | 0.61 | 0.063 | 0.707", "0.50 | 1.22 | 0.249 | 0.328", "0.75 | 1.83 | 0.535 | 0.086", "1.00 | 2.44 | (0.787) | 0.000", "1.32 | 3.23 | (0.951) | 0.163", "1.61 | 3.93 | – | 0.627", "1.89 | 4.61 | – | 1.431", "2.16 | 5.28 | – | 2.638"]}, "host_crystal": {"primitive_cell_Å": ["-3.7775 0.0000 0.0000", "0.0000 -3.7775 0.0000", "1.8888 1.8888 4.7904"], "supercell_matrix": [[2, -1, 2], [1, -2, -2], [4, 1, 1]], "nearest_image_Å": 12.8, "means_over_directions_in_r²SCAN": {"optical_permittivity": 6.02, "static_permittivity": 47.8, "mean_longitudinal_optical_phonon_meV": 100}, "masses_of_one_band_and_valley_in_HSE06": {"electron": {"density_of_states": 0.86, "harmonic_mean": 0.61}, "hole": {"density_of_states": 1.5, "harmonic_mean": 1.4}}}, "notes_on_the_results": {"notes_with_values_in_HSE06_unless_they_name_another_method": ["The search for starts, in HSE06 or r²SCAN, met a state well under its own lowest V_Ti(+2), at this charge or another, in which the host had rearranged further or another defect had formed. That state wasn't taken as a start.", "In r²SCAN the level lies outside the gap, so one of the two charges would give up its carrier to a band.", "With no defect, this host traps two holes in HSE06 as an O–O bond, and this level is little deeper than that, if at all. "]}, "run_times": ["HSE06 relaxation and search for lower electronic states in our DFT code, 3 runs (162 atoms): 30 to 39 s each on one H100.", "HSE06 in our DFT code: both charges' relaxations, the points of both curves, and the searches for lower electronic states (162 atoms): 263 s on one H100.", "HSE06 relaxation of the perfect supercell, and band edges in the primitive cell, in our DFT code (162 atoms): 15 s on one H100.", "HSE06 electron–phonon couplings with the band edges in our DFT code (162 atoms): 130 s on one H100.", "DD-r²SCAN in our DFT code: both charges' relaxations, the points of both curves, and the searches for lower electronic states (162 atoms): 294 s on one H100.", "DD-r²SCAN relaxation of the perfect supercell, and band edges in the primitive cell, in our DFT code (162 atoms): 18 s on one H100.", "HISS in our DFT code: both charges' relaxations, the points of both curves, and the searches for lower electronic states (162 atoms): 423 s on one H100.", "HISS relaxation of the perfect supercell, and band edges in the primitive cell, in our DFT code (162 atoms): 43 s on one H100.", "r²SCAN in our DFT code: both charges' relaxations, the points of both curves, and the searches for lower electronic states (162 atoms): 1,185 s on 32 vCPUs (AMD EPYC 9755).", "r²SCAN relaxation of the perfect supercell, and band edges in the primitive cell, in our DFT code (162 atoms): 27 s on 32 vCPUs (AMD EPYC 9755)."]}